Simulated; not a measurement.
{"formula": "Mg4Ir2InSn", "space_group": "P-6m2", "property": "Bader charges", "method": {"name": "r²SCAN, with Bader's analysis of the density", "program": "our DFT code", "known_error": "In our tests on over 100 crystals, our DFT code's and VASP's mean charges of an element differed by 0.01 e in the median, and by about 0.3 e at most, in perchlorates, where our DFT code's match a calculation with all the electrons."}, "notes": ["Sites are numbered by element in the order of the structure's list, and are given only where an element's atoms differ by 0.05 e or more.", "A Bader charge is not an oxidation state: in a salt it's usually smaller, and in an alloy it also counts how the atoms share the space.", "Our own script averages the atoms' charges, and gives any maximum of the density on a bond between two like atoms of a non-metal or metalloid to those atoms.", "Electrons between the atoms, as in an electride, count as an atom's unless the density has a maximum there.", "The values leave out spin–orbit coupling."], "values": {"mean_charges_e": {"Mg": 1.54, "Ir": -3.03, "In": -0.01, "Sn": -0.08}, "charges_of_unlike_sites_e": {"Ir1": -3.14, "Ir2": -2.93}, "mean_basin_volumes_Å3": {"Mg": 6.6, "Ir": 38.8, "In": 23.7, "Sn": 25.9}}, "structure": {"cell": {"a": 4.578, "c": 8.459}, "sites": [["Mg", "2g", 0, 0, 0.3244], ["Mg", "2h", "1/3", "2/3", 0.1699], ["Ir", "1a", 0, 0, 0], ["Ir", "1d", "1/3", "2/3", 0.5], ["In", "1e", "2/3", "1/3", 0], ["Sn", "1f", "2/3", "1/3", 0.5]], "relaxed_in": "r²SCAN", "starting_structure": "a calculated one from the Open Quantum Materials Database"}, "ground_state": {"method": "r²SCAN", "program": "our DFT code", "energy_above_hull_meV_per_atom": 12, "magnetic_order": "none"}, "run_times": {"this_property": ["Our DFT code, r²SCAN single point with Bader charges (8 atoms, 726 k-points): 19 s on 4 vCPUs (AMD EPYC)."]}}